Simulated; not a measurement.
{"title": "The residual resistivity of NiSi (MnP type) with W on sites of Ni, 3.1 for each 100 of all its sites, which is 6% of its Ni sites", "composition, at.%": {"Ni": 46.9, "Si": 50.0, "W": 3.1}, "the perfect crystal": "NiSi (MnP type), Pnma (62)", "series": ["The residual resistivity of NiSi (MnP type) with W on sites of Ni", "The residual resistivity of NiSi (MnP type) with defects, about 3 for each 100 of all the crystal's sites", "The residual resistivity of silicides with W on sites of the other element, about 3 for each 100 of all the crystal's sites"], "method": "The Kubo–Greenwood formula, summed by our own script on the levels and velocities of plane-wave PAW DFT in VASP 6.6.1, in r²SCAN, PBEsol and LDA, all on structures that PBEsol relaxed at 400 eV on 2×2×2 k-points. Each method has one self-consistent run on each cell, on 8 other inequivalent k-points, at 400 eV, with a Gaussian smearing of 0.1 eV and the PBE PAW datasets Si, Ni and W. These cells have no spin, since PBEsol, begun with parallel moments, had kept none over 0.15 μB by the end of its relaxation, though its iterations can lose weak ones. A periodic cell conducts perfectly by itself, so each one's conductivity, as a mean over directions, was summed with an added scattering rate η of 0.1 to 0.5 eV (a Lorentzian's half width), and fitted to 1/(ρ + aη) + cη. The result is the cells' mean ρ, and the extrapolation is our own. The atoms are at rest, so it leaves out phonons, as well as grain boundaries, surfaces, spin–orbit coupling and localisation beyond the cell.", "structures found by": "Three supercells of different shapes each had 96 Ni and 96 Si sites. In each, 6 random Ni atoms were replaced by W. Each cell was shaken and relaxed on the learned potential PET-MAD, and PBEsol then relaxed its atoms and its cell. The disorder is frozen in, and wasn't annealed. We didn't calculate whether the crystal would hold so much, or would hold it in this form, so a real film may instead have other defects, clusters or a second phase.", "our tests": "We compared about 680 of our results with about 3 defects for each 100 sites, in PBEsol, with the dilute limit by another method and program, which they needn't match exactly. In hosts with ample carriers, about 530 defects with no spin gave a median of 0.99 times that limit, with four fifths between 0.78 and 1.22 times, and all between 0.3 and 2.5. Another 70 weak scatterers, whose limit is under 5 µΩ·cm, gave 0.8 to 2.3 times, and 34 that were run with spin 0.2 to 1.9. In semimetals and other hosts with few carriers, 46 gave 0.1 to 3.3 times. That leaves out the cases that we call unresolved and ten whose guests lay in another place, and no larger amount was compared. The functionals share these errors, so their spread is no bound on them.", "lab check": "This method narrowly passed its lab check on crystals. r²SCAN (or PBEsol, for three with moments) was off by a factor of 1.32 on average, where our limit for passing is 1.35, against the measured residual resistivities of 21 crystals with 2 to 26% of vacancies or solutes. It gave 0.6 to 1.3 times the measured value, but 3.5 times for one nitride whose perfect crystal is unstable. It put in the right order all ten pairs that differ only in amount, and whose measured values differ by over 20%. None had interstitials or exchanged atoms, and none was of NiAl, TiN, Ru, Mo, Rh or Ir.", "results": {"r²SCAN": {"the residual resistivity, in µΩ·cm": 74.8, "the same from each cell alone, µΩ·cm": [71.2, 77.6, 75.4], "the same from η of 0.2 to 0.6 eV, µΩ·cm": 79.0, "the same for the perfect crystal, which should give zero, µΩ·cm": 0.9, "states at the Fermi level, per eV and atom": 0.28, "the perfect crystal's states there": 0.26}, "PBEsol": {"the residual resistivity, in µΩ·cm": 76.7, "the same from each cell alone, µΩ·cm": [69.4, 81.5, 79.2], "the same from η of 0.2 to 0.6 eV, µΩ·cm": 80.9, "the same for the perfect crystal, which should give zero, µΩ·cm": 1.0, "states at the Fermi level, per eV and atom": 0.3, "the perfect crystal's states there": 0.27}, "LDA": {"the residual resistivity, in µΩ·cm": 76.6, "the same from each cell alone, µΩ·cm": [69.0, 81.8, 79.0], "the same from η of 0.2 to 0.6 eV, µΩ·cm": 80.9, "the same for the perfect crystal, which should give zero, µΩ·cm": 0.9, "states at the Fermi level, per eV and atom": 0.3, "the perfect crystal's states there": 0.27}}, "the methods' range, as % of their mean": 2, "the resistivity over the number of defects for each 100 of all the sites, µΩ·cm": {"r²SCAN": 24, "PBEsol": 25, "LDA": 25}, "each element's rough share of the states at the Fermi level within the atoms' spheres, in r²SCAN, %": {"Ni": 73, "Si": 17, "W": 10}, "the relaxed cells, in PBEsol": {"density, g/cm³": 6.5, "the perfect crystal's density, g/cm³": 6.09, "swelling over the perfect crystal with as many sites, % by volume (unsure by 0.5 points or more)": 2.2, "the largest principal strain of any cell against the perfect crystal, at equal volumes, % (unsure by up to 2 points)": 2.8, "rms move of the atoms from their sites, Å": 0.1, "shortest and typical distance from an atom of the first element to the nearest of the second, Å": {"W–W": [2.6, 4.18], "W–Ni": [2.62, 2.68], "W–Si": [2.36, 2.39], "Ni–Ni": [2.51, 2.64], "Ni–Si": [2.2, 2.27], "Si–Si": [2.42, 2.63]}}, "the first cell": {"vectors, Å": [[0.0, 6.489, -11.398], [-10.499, -6.466, -5.686], [-10.49, 6.458, 5.681]], "atoms, Å": [["Si", -14.79, 0.82, -5.25], ["Si", -14.08, 2.44, -2.39], ["Si", -11.42, 2.4, -0.48], ["Si", -12.17, 0.79, -3.31], ["Si", -14.79, 0.79, 0.36], ["Si", -13.95, 8.83, -8.21], ["Si", -11.46, 8.91, -6.14], ["Si", -12.14, 7.26, -9.01], ["Si", -14.8, 4.08, -10.96], ["Si", -14.13, 5.7, -8.12], ["Si", -11.46, 5.67, -6.1], ["Si", -12.21, 4.09, -8.97], ["Si", -14.77, 4.05, -5.2], ["Si", -14.02, 5.63, -2.38], ["Si", -11.4, 5.66, -0.48], ["Si", -12.15, 4.03, -3.24], ["Si", -14.78, 4.04, 0.49], ["Si", -3.45, -0.73, -2.48], ["Si", -11.43, 12.14, -6.2], ["Si", -12.11, 4.02, 2.31], ["Si", -14.69, 7.3, -5.2], ["Si", -3.51, 2.44, -8.07], ["Si", -11.44, 8.9, -0.42], ["Si", -12.15, 7.31, -3.29], ["Si", -9.54, -2.38, -5.3], ["Si", -8.84, -0.85, -2.42], ["Si", -6.23, 5.6, -11.78], ["Si", -7.0, -2.4, -3.46], ["Si", -9.77, 0.75, -10.89], ["Si", -8.83, 2.45, -7.89], ["Si", -6.14, 2.44, -6.25], ["Si", -6.88, 0.82, -8.81], ["Si", -9.69, 0.75, -5.27], ["Si", -8.83, 2.4, -2.39], ["Si", -6.19, 2.36, -0.49], ["Si", -6.94, 0.8, -3.21], ["Si", -9.52, 0.74, 0.44], ["Si", -8.83, 8.85, -8.21], ["Si", -6.1, 8.96, -6.13], ["Si", -6.93, 7.24, -9.03], ["Si", -9.64, 4.07, -11.07], ["Si", -8.89, 5.68, -8.2], ["Si", -6.08, 5.59, -6.04], ["Si", -6.85, 4.11, -8.87], ["Si", -9.65, 4.15, -5.28], ["Si", -8.79, 5.68, -2.36], ["Si", -6.24, 5.7, -0.46], ["Si", -6.88, 4.0, -3.19], ["Si", -9.52, 4.04, 0.44], ["Si", -8.81, 5.6, 3.29], ["Si", -16.73, 5.65, -11.92], ["Si", -6.91, 4.02, 2.35], ["Si", -9.59, 7.28, -5.14], ["Si", -8.81, 8.98, -2.48], ["Si", -16.62, 2.39, -6.09], ["Si", -6.93, 7.27, -3.39], ["Si", -9.53, 7.31, 0.42], ["Si", -19.29, 2.44, -2.41], ["Si", -16.69, 2.42, -0.51], ["Si", -17.43, 0.79, -3.28], ["Si", -9.54, 10.49, -5.31], ["Si", -19.36, 5.65, -8.23], ["Si", -16.52, 5.78, -6.07], ["Si", -17.39, 4.09, -8.98], ["Si", -4.25, 0.81, -5.31], ["Si", -3.64, 2.38, -2.39], ["Si", -11.45, -4.04, -6.16], ["Si", -1.64, 0.81, -3.29], ["Si", -4.28, 0.78, 0.43], ["Si", -14.1, 2.42, -13.82], ["Si", -11.51, 2.47, -11.85], ["Si", -12.16, 0.84, -14.69], ["Si", -4.23, 4.11, -10.98], ["Si", -3.53, 5.69, -8.11], ["Si", -11.51, -0.8, -11.79], ["Si", -1.66, 4.1, -8.95], ["Si", -4.26, 4.03, -5.22], ["Si", -14.07, -0.82, -8.05], ["Si", -11.51, -0.84, -6.16], ["Si", -12.23, -2.46, -8.94], ["Si", -14.83, -2.46, -5.23], ["Si", -14.08, -0.8, -2.44], ["Si", -11.48, 5.66, -11.87], ["Si", -12.22, -2.45, -3.3], ["Si", -14.76, 0.83, -10.9], ["Si", -14.09, 2.45, -8.08], ["Si", -11.51, 2.46, -6.17], ["Si", -12.22, 0.86, -8.97], ["Si", -9.55, -5.68, -5.27], ["Si", -8.88, 2.44, -13.97], ["Si", -6.02, 2.54, -11.73], ["Si", -17.44, 7.31, -9.09], ["Si", -9.61, -2.38, -10.8], ["Si", -8.88, -0.8, -8.11], ["Si", -6.18, -0.78, -6.13], ["Si", -17.42, 4.11, -3.39], ["Ni", -15.71, 0.79, -1.81], ["Ni", -13.14, 2.43, -4.6], ["Ni", -10.6, 2.43, -3.95], ["Ni", -13.07, 0.8, -1.11], ["Ni", -15.65, 7.43, -7.49], ["Ni", -13.11, 2.38, 1.02], ["Ni", -10.51, 2.38, 1.71], ["Ni", -13.04, 7.25, -6.78], ["Ni", -15.64, 4.06, -7.42], ["Ni", -13.18, 5.68, -10.35], ["Ni", -10.57, 5.64, -9.67], ["Ni", -13.12, 4.11, -6.76], ["Ni", -15.73, 4.06, -1.79], ["Ni", -13.13, 5.64, -4.57], ["Ni", -10.57, 5.69, -3.85], ["Ni", -13.07, 4.02, -1.04], ["Ni", -13.09, 5.67, 1.03], ["Ni", -10.49, 5.68, 1.74], ["Ni", -12.98, 10.52, -6.86], ["Ni", -5.11, 0.8, -7.48], ["Ni", -13.14, 8.96, -4.61], ["Ni", -10.55, 8.94, -3.92], ["Ni", -13.02, 7.27, -1.08], ["Ni", -10.51, 4.04, -13.22], ["Ni", -7.95, -0.68, -4.63], ["Ni", -5.27, -0.7, -3.99], ["Ni", -7.86, 3.93, -12.59], ["Ni", -10.52, 0.82, -7.45], ["Ni", -5.22, 2.46, -9.56], ["Ni", -7.87, 0.69, -6.73], ["Ni", -10.46, 0.77, -1.79], ["Ni", -5.25, 2.37, -3.96], ["Ni", -7.84, 0.75, -1.04], ["Ni", -10.5, 7.29, -7.44], ["Ni", -7.9, 2.4, 1.02], ["Ni", -5.3, 2.37, 1.74], ["Ni", -10.51, 4.08, -7.47], ["Ni", -7.94, 5.5, -10.36], ["Ni", -5.26, 5.69, -9.59], ["Ni", -7.84, 4.28, -6.76], ["Ni", -10.42, 4.03, -1.76], ["Ni", -7.89, 5.49, -4.53], ["Ni", -5.25, 5.65, -3.88], ["Ni", -7.81, 4.02, -1.03], ["Ni", -10.46, 10.49, -7.52], ["Ni", -7.9, 5.68, 1.06], ["Ni", -15.79, -0.8, -3.94], ["Ni", -7.83, 10.39, -6.84], ["Ni", -10.43, 7.32, -1.78], ["Ni", -7.88, 8.99, -4.63], ["Ni", -15.77, 2.45, -9.62], ["Ni", -7.83, 7.41, -1.11], ["Ni", -10.42, 7.27, 3.9], ["Ni", -18.4, 2.37, -4.57], ["Ni", -15.77, 2.42, -3.9], ["Ni", -18.34, 0.8, -1.1], ["Ni", -10.49, 10.53, -1.73], ["Ni", -18.41, 5.62, -10.42], ["Ni", -15.8, 5.72, -9.68], ["Ni", -5.21, 0.64, -1.75], ["Ni", -2.67, 2.4, -4.61], ["Ni", -10.55, -4.04, -9.57], ["Ni", -2.55, 0.84, -1.07], ["Ni", -5.15, 7.27, -7.44], ["Ni", -13.17, -4.06, -4.63], ["Ni", -10.58, -4.02, -3.99], ["Ni", -13.1, 0.84, -12.45], ["Ni", -5.1, 4.08, -7.46], ["Ni", -2.63, 5.69, -10.32], ["Ni", -10.55, -0.8, -15.37], ["Ni", -2.55, 4.06, -6.75], ["Ni", -5.2, 4.06, -1.73], ["Ni", -13.19, -0.81, -10.26], ["Ni", -10.67, -0.82, -9.53], ["Ni", -13.13, -2.48, -6.76], ["Ni", -15.7, 4.07, -13.21], ["Ni", -13.2, -0.84, -4.64], ["Ni", -10.59, -0.87, -3.92], ["Ni", -13.12, 4.07, -12.5], ["Ni", -15.72, 0.79, -7.49], ["Ni", -13.17, 2.49, -10.3], ["Ni", -10.58, 2.49, -9.59], ["Ni", -13.11, 0.82, -6.76], ["Ni", -10.52, 0.82, -13.15], ["Ni", -7.96, -4.03, -4.75], ["Ni", -15.78, 2.34, 1.65], ["Ni", -10.48, -2.44, -7.48], ["Ni", -7.93, -0.59, -10.21], ["Ni", -15.7, 5.69, -3.88], ["Ni", -7.83, -2.37, -6.79], ["W", -5.12, 4.07, -13.35], ["W", -7.96, 2.4, -10.3], ["W", -7.97, 2.45, -4.74], ["W", -7.78, 7.23, -6.68], ["W", -18.27, 4.15, -6.64], ["W", -7.83, 0.89, -12.41]]}, "run_times": ["relaxations with the learned potential PET-MAD, and not DFT, 4 runs (192 atoms): 28 to 50 s each on 4 vCPUs (AMD EPYC).", "PBEsol test for moments, in VASP, 4 runs (192 atoms): 890 to 1,980 s each on 32 vCPUs (AMD EPYC).", "PBEsol relaxation, in VASP, 6 runs (192 atoms): 478 to 3,777 s each on 32 vCPUs (AMD EPYC, Intel Xeon).", "r²SCAN single point with optical matrix elements, in VASP, 6 runs (192 atoms): 1,381 to 2,843 s each on 32 vCPUs (AMD EPYC, Intel Xeon).", "PBEsol single point with optical matrix elements, in VASP, 6 runs (192 atoms): 1,241 to 2,244 s each on 32 vCPUs (AMD EPYC).", "LDA single point with optical matrix elements, in VASP, 6 runs (192 atoms): 884 to 1,873 s each on 32 vCPUs (AMD EPYC, Intel Xeon)."]}